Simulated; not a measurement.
{"formula": "CaAuZnGe2", "space_group": "I-4m2", "property": "optical response and colour of a metal", "method": {"name": "r²SCAN", "program": "dft", "known_error": "In our tests on 21 metals, its reflectance near 633 nm missed the measured one by 4 percentage points in the median, but by 19 to 28 in copper, TiN and AuAl₂, and in an earlier test by 38 in VN."}, "notes": ["The spectrum is that of independent particles, without local fields or spin–orbit coupling. The free electrons' damping isn't calculated, but taken as 0.1 eV. The transitions between bands are smeared by 0.1 eV, and their lifetimes, which would smooth peaks and dips, are left out.", "A reflectance is a flat surface's at normal incidence, and the colour is that of its mirror reflection in daylight. They and ε are means over polarisations. The film is free-standing and has that mean ε, and the sunlight is AM1.5G. The sphere is far smaller than the wavelength, and a value for a range is a mean over photon energy. The dip is the lowest clear local minimum from 390 to 750 nm, and its place is only rough.", "r²SCAN puts the filled d bands of Au too high, so any transitions from them begin too low, in a true metal by some tenths of an eV.", "The lowest plasmon is taken as the first energy at which ε₁ rises through zero with an ε₂ under 2, or under 5 if that zero is sharp. The strongest peak of energy loss can lie far higher. Over 8 eV ε₁ often grazes zero, so the plasmon can be many eV wide, and another zero could have counted. Its energy hasn't been tested against measurement."], "structure": {"cell": {"a": 4.262, "c": 10.785}, "sites": [["Ca", "2a", 0, 0, 0], ["Au", "2c", 0, 0.5, 0.25], ["Zn", "2d", 0, 0.5, 0.75], ["Ge", "4e", 0, 0, 0.3868]], "relaxed_in": "r²SCAN", "starting_structure": "a calculated one from the Alexandria database"}, "values": {"unscreened_plasma_energy_of_free_electrons_eV": 4.93, "least_unscreened_plasma_energy_over_polarisations_eV": 4.51, "polarisation_of_plasmon_and_onset": "across c", "lowest_plasmon_eV": 14.39, "interband_onset_eV": null, "reflectance_percent": {"450 nm": 52, "550 nm": 46, "633 nm": 44, "650 nm": 44}, "permittivity_at_633_nm": {"ε1": 0.76, "ε2": 16}, "dip_in_reflectance": {"wavelength_nm": 630, "reflectance_percent": 44}, "interband_ε2": {"0.5 eV": 10, "0.75 eV": 11, "1 eV": 16, "1.25 eV": 22, "1.5 eV": 20, "2 eV": 15, "3 eV": 22, "5 eV": 6.3}, "colour_CIELAB": {"L*": 73, "a*": 1, "b*": -7, "C*": 7}, "sunlight_absorbed_by_an_opaque_piece_percent": 47, "daylight_through_a_10_nm_film_percent": 31, "width_of_hyperbolic_range_eV": 0.0, "absorption_of_a_small_sphere_in_water_um2_per_um3": {"400 to 700 nm": 11, "700 to 1350 nm": 8.3}, "mean_interband_ε2_from_800_to_2500_nm": 16}, "ground_state": {"method": "r²SCAN", "program": "dft", "energy_above_hull_meV_per_atom": 47, "magnetic_order": "none"}, "notes_on_the_results": {"notes": ["The free electrons' plasma energy is 4.93 eV (5.1 across c and 4.5 along c). The plasmon is given for light polarised across c, where the crystal conducts best. That polarisation's ε₁ first rises through zero at 1.45 eV, but with an ε₂ of 9.9 that is too damped to count as a plasmon. The lowest zero that is sharp, or has little loss, is the plasmon at 14.39 eV.", "Up to 8 eV, the mean ε₂ of the transitions between bands has local peaks of 24 at 1.3 eV and 23 at 2.9 eV. For light polarised across c, the ε₂ of the transitions between bands is already over 1 at 0.3 eV, the lowest energy that is looked at, so no onset is given. A clear window, in which it stays under 1 just above the plasmon, is looked for only where the plasmon lies under 5 eV.", "At 633 nm, by axis, ε is 6.2 + 8.0i across c and −10 + 32i along c. Depending on the polarisation, it reflects 32% across c and 67% along c, a contrast of 35 points.", "Between 0.5 and 5 eV, a small sphere of it in water absorbs with its most prominent peak at 1.45 eV, where its cross-section for each volume is 10 μm² per μm³ and ε is 0.03 + 9.8i for the polarisation that absorbs most. By 5 eV that cross-section has risen further, to 84. The sphere's plasmon needs ε₁ near −3.5 and a small ε₂.", "From 1.65 eV to 3.06 eV, ε₁ is negative for one polarisation and positive for another, and that is the widest of several such stretches. But to count as hyperbolic it has to be larger in size than ε₂ in both, and no such range is 0.05 eV wide. Within that stretch it comes nearest at 2.40 eV, where ε is 11 + 10i across c and −8.7 + 19i along c."]}, "run_times": {"this_property": ["r²SCAN single point with independent-particle optics (5 atoms, 576 k-points, 69 bands, k·p interpolation between the k-points): 54 s on 4 vCPUs (AMD EPYC)."]}}